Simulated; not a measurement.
{"formula": "Ti4Nb2Bi", "space_group": "C2", "property": "relaxed structure and formation energy", "method": {"name": "r²SCAN", "program": "our DFT code", "known_error": "On alloys and other crystals with few anions or none in our tests, it missed measured formation enthalpies by 0.05 eV per atom and volumes by 1.5% on average. Its competing phases and elements may have used any of our builds. Put on one zero, their energies agreed within 0.13 meV per atom in nine of ten, but about one magnetic run in fifty ended in another state."}, "notes": ["A learned potential took the relaxation's first steps, and DFT finished it. No distortion of lower symmetry was looked for, except any that an order of spins or orbitals brings, so the crystal may be unstable against one.", "The values with spin–orbit coupling rest on a further run, with no atom moved. All the others leave it out. In our tests on six compounds, our DFT code and VASP differed by 0.01 eV per atom on average in the coupling's effect on the formation energy.", "The hull is built from a list of measured and predicted phases of these elements, in the same method. Most of those were relaxed by a learned potential and then loosely by DFT, which in a few left the potential's cell as it was.", "In our tests the cohesive energies of 22 transition metals missed by 0.4 eV per atom on average, and a compound carries its elements' errors in proportion.", "Without spin–orbit coupling, which lowers free atoms of Tl, Pb, Bi and Po, the cohesive energy is too high.", "The states at the Fermi level are averaged over about 0.1 eV.", "A label such as Ti1 counts that element's sites, in the structure's order.", "The formation energy is relative to ω-Ti (lower in r²SCAN than its usual form), bcc Nb and rhombohedral Bi.", "Our list of phases has no other structure of this formula, so none was compared."], "structure": {"cell": {"a": 13.087, "b": 7.693, "c": 5.24, "beta": 98.57}, "sites": [["Ti", "4c", 0.0624, 0, 0.2683], ["Ti", "4c", 0.093, 0.7623, 0.8091], ["Ti", "4c", 0.2065, 0.2726, 0.3071], ["Ti", "4c", 0.2184, 0.4381, 0.816], ["Nb", "2a", 0, 0.3371, 0], ["Nb", "2b", 0, 0.3258, 0.5], ["Nb", "4c", 0.1554, 0.0992, 0.7955], ["Bi", "4c", 0.1251, 0.6262, 0.3165]], "relaxed_in": "r²SCAN", "before_relaxation": {"source": "a calculated one from the Alexandria database", "space_group": "C2", "cell": {"a": 13.091, "b": 7.712, "c": 5.278, "beta": 98.57}, "sites": [["Ti", "4c", 0.0626, 0, 0.2675], ["Ti", "4c", 0.0936, 0.7623, 0.8122], ["Ti", "4c", 0.206, 0.2717, 0.3045], ["Ti", "4c", 0.2182, 0.4371, 0.8148], ["Nb", "2a", 0, 0.3358, 0], ["Nb", "2b", 0, 0.3236, 0.5], ["Nb", "4c", 0.1555, 0.0975, 0.7955], ["Bi", "4c", 0.1245, 0.6263, 0.3191]]}}, "values": {"formation_energy_eV_per_atom": -0.048, "energy_above_hull_meV_per_atom": 60, "cohesive_energy_eV_per_atom": 4.89, "band_gap_eV": 0.0, "states_at_fermi_level_per_eV_per_atom": 0.96, "unenhanced_sommerfeld_coefficient_mJ_per_K2_per_mol_of_atoms": 2.27, "density_g_per_cm3": 7.47, "volume_Å3_per_atom": 18.63, "magnetic_order": "none", "formation_energy_with_spin_orbit_eV_per_atom": -0.03, "band_gap_with_spin_orbit_eV": 0.0, "states_at_fermi_level_with_spin_orbit_per_eV_per_atom": 0.97, "dimensions_of_bonding": 3, "is_polar": true, "nearest_neighbours_Å": {"Nb–Nb": 2.62, "Ti–Nb": 2.72, "Ti–Ti": 2.72, "Ti–Bi": 2.83}, "neighbours": {"Ti1": "7 Ti at 2.72 to 3.35 Å, 5 Nb at 2.92 to 3.02 Å and 1 Bi at 2.99 Å", "Ti2": "7 Ti at 2.72 to 3.37 Å, 1 Nb at 2.72 Å and 3 Bi (1 at 2.83, 1 at 2.87 and 1 at 3.02 Å)", "Ti3": "5 Ti at 2.78 to 2.94 Å, 2 Bi at 2.92 and 2.95 Å and 5 Nb at 2.97 to 3.19 Å", "Ti4": "4 Nb (2 at 2.72 to 2.73 and 2 at 3.20 to 3.24 Å), 6 Ti at 2.86 to 3.22 Å and 3 Bi (1 at 3.08, 1 at 3.30 and 1 at 3.38 Å)", "Nb1": "4 Nb (2 at 2.62 and 2 at 3.05 Å, the nearest two 176° apart), 6 Ti (2 at 2.97, 2 at 3.00 and 2 at 3.24 Å) and 2 Bi at 3.09 Å", "Nb2": "4 Nb (2 at 2.62 and 2 at 2.94 Å, the nearest two 176° apart), 6 Ti (2 at 2.95, 2 at 3.05 and 2 at 3.20 Å) and 2 Bi at 3.07 Å", "Nb3": "9 Ti at 2.72 to 3.19 Å, 2 Nb at 2.94 and 3.05 Å and 1 Bi at 3.02 Å", "Bi": "9 Ti at 2.83 to 3.38 Å and 3 Nb (1 at 3.02, 1 at 3.07 and 1 at 3.09 Å)"}, "lowest_mixture_of_other_formulas": [{"formula": "Ti3Bi", "space_group": "C2/m", "share_of_atoms": 0.571, "formation_energy_eV_per_atom": -0.189, "structure_is_from": "our own calculations"}, {"formula": "Nb", "share_of_atoms": 0.286}, {"formula": "Ti", "share_of_atoms": 0.143}], "energy_above_that_mixture_meV_per_atom": 60}, "notes_on_the_results": {"notes": ["No lower state came from starting with parallel or opposed spins."]}, "run_times": {"relaxation_and_ground_state": ["The learned potential PET-MAD, first guess at the structure, which DFT may not use (14 atoms): 10 s on 4 vCPUs (Intel Xeon).", "Our DFT code, r²SCAN single point, 3 runs (14 atoms): from 36 s (144 k-points, light settings) to 1.8 min (36 k-points, spin-polarised) on 4 vCPUs (Intel Xeon), summing to 3.0 min.", "Our DFT code, r²SCAN single point, 18 runs: from 12 s (14 atoms, 120 k-points, spin-polarised, light settings) to 2.9 min (28 atoms, 72 k-points, spin-polarised, light settings) on 16 vCPUs, summing to 17 min.", "Our DFT code, r²SCAN relaxation (14 atoms, 150 k-points, 7 steps): 41 s on 16 vCPUs (Intel Xeon).", "Our DFT code, r²SCAN single point with band energies (14 atoms, 189 k-points, bands at 242 k-points): 73 s on 16 vCPUs (Intel Xeon).", "Our DFT code, r²SCAN single point with density of states (14 atoms, 80 k-points, 640-point k-mesh for the density of states): 34 s on 16 vCPUs (Intel Xeon).", "Our DFT code, r²SCAN+SOC single point with density of states (14 atoms, 80 k-points, 640-point k-mesh for the density of states): 73 s on 16 vCPUs (AMD EPYC).", "Together these used 5.8 vCPU-hours."]}}